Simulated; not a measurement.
{"formula": "CsSrPuBr6", "space_group": "P-31c", "property": "orbital make-up of the electronic states", "method": {"name": "r²SCAN+U (U = 1 eV on Pu), with Löwdin's projections of the states", "program": "dft", "known_error": "We haven't tested it with a U on an f shell, and without a U another choice of orbitals often changes a share by 10 to 60% of itself, and typically moves a centre by 0.1 eV, or by 0.3 for an early metal's d and 0.7 for a metal's p."}, "notes": ["The DFT code projects the states on free atoms' orbitals, made orthogonal by Löwdin's method, and our own script averages over energy, so counts and shares are approximate.", "A shell's centre is the mean energy of the middle 80% of its filled states, over all its element's atoms, and its marks are the means around their 10% and 90% points. Its count includes its share of the bonds, so a formally empty shell has one too.", "Energies are from the valence-band top, and states are counted down to −12 eV, or −17 for Cs 5p, Pu 6d and Br 4p. A shell may have gaps between its marks, so its centre is a mean and needn't be a level. Weight in a distant band can pull a mark far out, and the centre too.", "The U lowers the filled states of the shell that it acts on and raises the empty ones, so these figures depend on its size.", "In reality the 5f states of Pu are much changed by spin–orbit coupling and by correlation, which are left out, so their figures are only a rough guide.", "The shares of the highest filled and the lowest empty state are means over any states that are degenerate with them. Those within 0.3 eV can differ, since a flatter band nearby can outweigh that state.", "The rest of the states lies in shells that aren't named, such as most elements' outer s, or in no orbital, as between the atoms. Most metals' empty p shells aren't projected on, so their neighbours' counts and shares take in part of that weight.", "The empty d shell of Sr is projected on for the shares, and not for the counts.", "The empty d shell of Cs isn't projected on, so the other atoms' shares take in part of that weight.", "The d shells of Sr and Pu are wide enough to take in part of the neighbours' states, so their weight in the filled states can be too high.", "These states are calculated without spin–orbit coupling, which would split Br 4p and Cs 5p.", "The remaining notes are on the crystal's structure and ground state.", "With spin–orbit coupling a gap in r²SCAN+U is usually too narrow, so it needn't be nearer the real one than the gap without.", "r²SCAN+U can choose the wrong magnetic order, or give one to a crystal that really has none."], "caution": "The crystal's structure or ground state is in some doubt; see the notes after the results.", "structure": {"cell": {"a": 7.802, "c": 15.461}, "sites": [["Cs", "2b", 0, 0, 0], ["Sr", "2c", "1/3", "2/3", 0.25], ["Pu", "2d", "2/3", "1/3", 0.25], ["Br", "12i", 0.0152, 0.3821, 0.6418]], "relaxed_in": "r²SCAN+U (U = 1 eV on Pu)", "starting_structure": "a calculated one from the Alexandria database"}, "values": {"filled_shells": {"Cs 5p": {"electrons_per_atom": 6.0, "centre_eV": -7.34, "lower_mark_eV": -7.4, "upper_mark_eV": -7.3}, "Pu 6d": {"electrons_per_atom": 1.8, "centre_eV": null, "lower_mark_eV": null, "upper_mark_eV": -1.9}, "Pu 5f": {"electrons_per_atom": 5.2, "centre_eV": -0.56, "lower_mark_eV": -1.9, "upper_mark_eV": 0.0}, "Br 4p": {"electrons_per_atom": 5.5, "centre_eV": -1.91, "lower_mark_eV": -2.7, "upper_mark_eV": -1.3}}, "shares_within_0.3_eV_of_the_valence_band_top_percent": {"Pu 5f": 89, "Br 4p": 10, "the rest": 1}, "shares_within_0.3_eV_of_the_conduction_band_bottom_percent": {"Pu 5f": 92, "Br 4p": 6, "the rest": 1}, "shares_of_the_highest_filled_state_percent": {"Pu 5f": 99, "Br 4p": 1}, "shares_of_the_lowest_empty_state_percent": {"Pu 5f": 93, "Br 4p": 4, "Sr 4d": 1, "the rest": 1}, "other_spins_edge_below_the_valence_band_top_eV": 1.21, "other_spins_edge_above_the_conduction_band_bottom_eV": 1.71, "top_and_bottom_have_opposite_spins": false}, "ground_state": {"method": "r²SCAN+U", "program": "dft", "energy_above_hull_meV_per_atom": 28, "magnetic_order": "ferromagnetic", "kind_of_order_is_decided_in_this_method": false}, "notes_on_the_results": {"notes": ["Part of Pu 6d lies far down, among the s bands, which pull its lower mark down to −14.1 eV, and can pull its centre too, which comes out at −4.51 eV, so neither is given as a value.", "The highest energy at which Cs 5p holds most of the states is −7.32 eV, and the next band begins 4.10 eV above that.", "The remaining notes are on the crystal's structure and ground state.", "The ground state's moments on plutonium are the spins alone, without the orbital moments that spin–orbit coupling brings. The real moments on plutonium, and their order, may be quite different, or they may vanish.", "The magnetic order is undecided, since the lowest states are too close to rank with confidence. The spins lie 7.8 Å or more apart and hardly couple, so they would be paramagnetic at all but the lowest temperatures.", "An order of the f orbitals strains the crystal by up to 0.2% and shifts atoms by up to 0.04 Å, which is averaged out in the structure that is given.", "The electrons with a U may settle in several states, and this is the lowest that a search found in this cell."]}, "run_times": {"this_property": ["r²SCAN+U single point with density of states, 2 runs (18 atoms, 48 k-points, 256-point k-mesh for the density of states, spin-polarised): 4.7 to 5.7 min each on 16 vCPUs (Intel Xeon).", "Of these, the runs added for the analysis of the shells (methods run: r²SCAN+U) used 91 vCPU-minutes.", "Of these, the runs added for the analysis of the band edges (methods run: r²SCAN+U) used 75 vCPU-minutes.", "A calculation may also rest on runs that weren't added for it."]}}